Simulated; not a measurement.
{"formula": "Sr2SmSbO6", "space_group": "P2_1/c", "property": "point defect", "of": {"defect": "F on O's site", "site": ["O", "4e", 0.1845, 0.0268, 0.2691]}, "method": {"name": "HSE06 supercell at one k-point, with the atoms held where r²SCAN left them after a search in PBEsol, and corrected for its size", "program": "VASP 6.6.1, with our DFT code for the band gap and the permittivities, and pydefect 0.10.1 for the correction"}, "notes": ["Only the nearest neighbours are listed, so longer bonds may be left out.", "The remaining notes are on the crystal's structure and ground state.", "Sm is calculated as trivalent, with its 4f electrons held in the core, so their moment and levels are left out. Its PAW file is pslibrary's, regenerated with an added f projector that was set by agreement with VASP.", "Sm's empty 4f level may really lie below the conduction band, and narrow the gap.", "The gap in r²SCAN is usually too narrow, unless a real 4f level lies inside it.", "The ground state's values with spin–orbit coupling are our DFT code's without it, plus the changes that VASP finds in r²SCAN, since our DFT code can't add it with our PAW files that hold 4f electrons in the core."], "caution": "Some of these results are doubtful; see the notes after them.", "values": {"host_band_gap_eV": 5.63, "stable_charges": [1, -1], "transition_levels": [{"charges": "+1/-1", "above_valence_band_eV": 4.13, "below_conduction_band_eV": 1.5}]}, "structure": {"cell": {"a": 5.859, "b": 5.948, "c": 10.159, "beta": 124.89}, "sites": [["Sr", "4e", 0.2602, 0.0388, 0.7503], ["Sm", "2a", 0, 0, 0], ["Sb", "2d", 0.5, 0, 0.5], ["O", "4e", 0.1845, 0.0268, 0.2691], ["O", "4e", 0.2714, 0.6933, 0.0429], ["O", "4e", 0.3582, 0.2276, 0.0473]], "relaxed_in": "r²SCAN", "starting_structure": "a calculated one from the Materials Project"}, "ground_state": {"method": "r²SCAN", "program": "our DFT code", "energy_above_hull_meV_per_atom": 0, "magnetic_order_without_4f_moments": "none"}, "notes_on_the_results": {"notes": ["Charges from +1 to −1 were calculated, in a supercell of 80 atoms whose images lie 11.7 Å apart. There, at one mean-value k-point, away from Γ, VASP relaxed 14 defect structures with PBEsol, and then, with r²SCAN, the best at each charge that the defect held. A relaxation stops, often at its first step in the second functional, once it is predicted to gain under 4 meV more in the first or 8 meV in the second, and that gain is counted. One that runs out of steps may have up to 50 meV left. The size correction (after Kumagai and Oba) uses a static permittivity of 15.8 to 18.6 by axis. Of three sites it is on the one that is lowest at a charge of +1, by 0.02 and 0.07 eV in PBEsol. Its other charges were started only there, and on another site its levels may differ.", "VASP then ran HSE06 on three of the defect's structures and on the perfect cell, with the atoms held. Those are the states that were stable in r²SCAN or might become so, and the hybrid hasn't tested any other charge. The valence-band top is the perfect cell's highest level, moved by r²SCAN's step from its k-point to the true top, and the gap of 5.6 eV is HSE06's by our DFT code. These values leave out spin–orbit coupling, which hardly changes the ground state's gap. The 4f electrons of Sm are held in the core, so any band edge, level or trapping that they would bring is left out.", "As the Fermi level rises through the gap, the defect's charge goes from +1 to −1. (+1/−1) lies 4.13 eV above the valence-band top and 1.50 eV below the conduction-band bottom. It takes more than one electron at once (negative U), and there the charge 0 lies 0.31 eV higher.", "Counting from the valence-band top, the study from r²SCAN's energies, in the same gap, has (+1/−1) at 4.17 eV.", "At a charge of +1, it has 1 Sb at 2.21 Å, 1 Sm at 2.39 Å and 2 Sr at 2.52 to 2.71 Å, where O had 1 Sb at 2.00 Å, 1 Sm at 2.30 Å and 2 Sr at 2.53 to 2.65 Å. At a charge of −1, it has 1 Sm at 2.25 Å, 2 Sr at 2.32 to 2.46 Å and 1 O at 2.61 Å, where O had 1 Sb at 2.00 Å, 1 Sm at 2.30 Å and 2 Sr at 2.53 to 2.65 Å (of which 1 Sb is now 2.75 Å away), and lies 1.0 Å off the site.", "HSE06 often makes so wide a gap too narrow, by a few tenths of an eV or, in the widest, by over 2 eV, so levels may lie further from one edge or both than is given, and one just inside the true gap may be missed.", "The remaining notes are on the crystal's structure and ground state.", "Learned potentials relaxed some other structures of this formula and put them higher, and DFT didn't calculate them, so one may still be lower."], "on_the_method": {"known_error": "Twenty donors' levels were 0.13 eV from measured ones on average, but the eight deeper than 0.1 eV were 0.3 off and the worst 1.2."}}, "run_times": {"this_property": ["Our DFT code, r²SCAN single point (20 atoms, 36 k-points): 9 s on 4 vCPUs (Intel Xeon).", "Our DFT code, HSE06 single point with band energies (20 atoms, 24 k-points, bands at 3 k-points): 2.2 min on 16 vCPUs (Intel Xeon).", "Our DFT code, r²SCAN single point with band energies (20 atoms, 64 k-points, bands at 4 k-points): 31 s on 4 vCPUs (Intel Xeon).", "Our DFT code, r²SCAN DFPT Γ-point phonons, permittivity and Born charges with their ground state (20 atoms, 36 k-points, 144-point k-mesh for the field's response in a reduced basis): 7.5 min on 16 vCPUs (AMD EPYC).", "pydefect, finite-size charge corrections, 15 runs: 1 to 3 s each on 4 vCPUs (AMD EPYC), summing to 29 s.", "Its runs, timed or not, include those on the perfect crystal, and the semilocal search for the defect's structures."]}}